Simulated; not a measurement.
{"formula": "Y3Al4Sn2", "space_group": "C2/m", "property": "optical response and colour of a metal", "method": {"name": "r²SCAN", "program": "dft", "known_error": "In our tests on 21 metals, its reflectance near 633 nm missed the measured one by 4 percentage points in the median, but by 19 to 28 in copper, TiN and AuAl₂, and in an earlier test by 38 in VN."}, "notes": ["The spectrum is that of independent particles, without local fields or spin–orbit coupling. The free electrons' damping isn't calculated, but taken as 0.1 eV. The transitions between bands are smeared by 0.1 eV, and their lifetimes, which would smooth peaks and dips, are left out.", "A reflectance is a flat surface's at normal incidence, and the colour is that of its mirror reflection in daylight. They and ε are means over polarisations. The film is free-standing and has that mean ε, and the sunlight is AM1.5G. The sphere is far smaller than the wavelength, and a value for a range is a mean over photon energy. The dip is the lowest clear local minimum from 390 to 750 nm, and its place is only rough.", "The lowest plasmon is taken as the first energy at which ε₁ rises through zero with an ε₂ under 2, or under 5 if that zero is sharp. The strongest peak of energy loss can lie far higher. Over 8 eV ε₁ often grazes zero, so the plasmon can be many eV wide, and another zero could have counted. Its energy hasn't been tested against measurement."], "values": {"unscreened_plasma_energy_of_free_electrons_eV": 3.63, "least_unscreened_plasma_energy_over_polarisations_eV": 3.02, "polarisation_of_plasmon_and_onset": "in the direction in which the crystal conducts best", "lowest_plasmon_eV": 13.92, "interband_onset_eV": null, "reflectance_percent": {"450 nm": 51, "550 nm": 56, "633 nm": 58, "650 nm": 58}, "permittivity_at_633_nm": {"ε1": 1.5, "ε2": 27}, "dip_in_reflectance": {"wavelength_nm": 430, "reflectance_percent": 50}, "interband_ε2": {"0.5 eV": 22, "0.75 eV": 18, "1 eV": 22, "1.25 eV": 25, "1.5 eV": 28, "2 eV": 26, "3 eV": 15, "5 eV": 7.6}, "colour_CIELAB": {"L*": 79, "a*": 1, "b*": 5, "C*": 5}, "sunlight_absorbed_by_an_opaque_piece_percent": 45, "daylight_through_a_10_nm_film_percent": 20, "width_of_hyperbolic_range_eV": 0.0, "absorption_of_a_small_sphere_in_water_um2_per_um3": {"400 to 700 nm": 14, "700 to 1350 nm": 4.1}, "mean_interband_ε2_from_800_to_2500_nm": 23}, "structure": {"cell": {"a": 11.267, "b": 4.435, "c": 8.698, "beta": 105.63}, "sites": [["Y", "2a", 0, 0, 0], ["Y", "4i", 0.3357, 0, 0.3299], ["Al", "4i", 0.0435, 0, 0.3846], ["Al", "4i", 0.2659, 0, 0.9443], ["Sn", "4i", 0.3823, 0, 0.7196]], "relaxed_in": "r²SCAN", "starting_structure": "a guess, made by putting other elements into a known structure and scaling its cell"}, "ground_state": {"method": "r²SCAN", "program": "dft", "energy_above_hull_meV_per_atom": 83, "magnetic_order": "none"}, "notes_on_the_results": {"notes": ["The free electrons' plasma energy is 3.63 eV (4.1 at 29° from c, 3.7 along b and 3.0 at 45° from a). The plasmon is given for light polarised in the direction in which the crystal conducts best. That polarisation's ε₁ first rises through zero at 0.77 eV, but with an ε₂ of 22 that is too damped to count as a plasmon. The lowest zero that is sharp, or has little loss, is the plasmon at 13.92 eV.", "Up to 8 eV, the mean ε₂ of the transitions between bands has a local peak of 28 at 1.8 eV. For light polarised in the direction in which the crystal conducts best, the ε₂ of the transitions between bands is already over 1 at 0.3 eV, the lowest energy that is looked at, so no onset is given. A clear window, in which it stays under 1 just above the plasmon, is looked for only where the plasmon lies under 5 eV.", "At 633 nm, by axis, ε is −2.1 + 25i at 29° from c, −0.28 + 24i along b and 7.0 + 33i at 45° from a. Depending on the polarisation, the reflectance runs from 57 to 59%, a contrast of 2 points.", "The absorption of a small sphere of it in water has no strong, clear peak between 0.5 and 5 eV, but rises to 61 μm² per μm³ by 5 eV. The sphere's plasmon needs ε₁ near −3.5 and a small ε₂.", "From 2.31 eV to 3.52 eV, ε₁ is negative for one polarisation and positive for another, and that is the widest of several such stretches. But to count as hyperbolic it has to be larger in size than ε₂ in both, and no such range is 0.05 eV wide. Within that stretch it comes nearest at 2.96 eV, where ε is −5.8 + 14i at 41° from a and 3.6 + 16i along b."]}, "run_times": {"this_property": ["r²SCAN single point with independent-particle optics (9 atoms, 300 k-points, 112 bands, k·p interpolation between the k-points): 87 s on 4 vCPUs (AMD EPYC)."]}}